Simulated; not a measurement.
{"formula": "CeFeGe3", "space_group": "I4mm", "property": "orbital make-up of the electronic states", "method": {"name": "r²SCAN, with Löwdin's projections of the states", "program": "our DFT code", "known_error": "In our tests on 61 crystals, our DFT code and VASP agreed within 0.05 eV on a centre and 1 point on a share nine times in ten, but another choice of orbitals often changes a share by 10 to 60% of itself, and typically moves a centre by 0.1 eV, or by 0.3 for an early metal's d and 0.7 for a metal's p."}, "notes": ["Our DFT code projects the states on free atoms' orbitals, made orthogonal by Löwdin's method, and our own script averages over energy, so counts and shares are approximate.", "A shell's centre is the mean energy of the middle 80% of its filled states, over all its element's atoms, and its marks are the means around their 10% and 90% points. Its count includes its share of the bonds, so a formally empty shell has one too.", "Energies are from the Fermi level, and states are counted down to −12 eV, or −17 for Ce 5d, Ge 4s and Ge 4p. A shell may have gaps between its marks, so its centre is a mean and needn't be a level. Weight in a distant band can pull a mark far out, and the centre too.", "Densities of states are of both spins, and are converged to about 5%, except beside narrow peaks and in dips. Those at the Fermi level are averaged over about 0.1 eV, so beside a steep edge they take in its tail.", "The rest of the states lies in shells that aren't named, such as most elements' outer s, or in no orbital, as between the atoms. Most metals' empty p shells aren't projected on, so their neighbours' counts and shares take in part of that weight.", "The d shell of Ce is wide enough to take in part of the neighbours' states, so its weight in the filled states and at the Fermi level can be too high.", "These states are calculated without spin–orbit coupling, which would split Ce 4f.", "The remaining notes are on the crystal's structure and ground state.", "r²SCAN leaves the 4f electron of trivalent Ce at the Fermi level, which can make an insulator a metal. A partly filled 4f shell has several states in r²SCAN, and a calculation can end in one that is up to 0.1 eV per atom above the lowest. r²SCAN puts the magnetic metals Cr, Fe and Co too low in energy beside many of their compounds, so one that has been made can seem unstable, most of all where that element is among its competing phases.", "r²SCAN can give a metal moments that are too large, or that the real one lacks, and can choose the wrong order."], "structure": {"cell": {"a": 4.32, "c": 9.945}, "sites": [["Ce", "2a", 0, 0, 0], ["Fe", "2a", 0, 0, 0.3273], ["Ge", "2a", 0, 0, 0.5559], ["Ge", "4b", 0, 0.5, 0.2372]], "relaxed_in": "r²SCAN", "starting_structure": "a calculated one from the Materials Project"}, "values": {"filled_shells": {"Ce 5d": {"electrons_per_atom": 2.3, "centre_eV": -3.12, "lower_mark_eV": -8.8, "upper_mark_eV": -0.7}, "Ce 4f": {"electrons_per_atom": 1.2, "centre_eV": -0.44, "lower_mark_eV": -1.8, "upper_mark_eV": -0.1}, "Fe 3d": {"electrons_per_atom": 7.0, "centre_eV": -2.03, "lower_mark_eV": -3.8, "upper_mark_eV": -0.7}, "Ge 4s": {"electrons_per_atom": 1.4, "centre_eV": -8.52, "lower_mark_eV": -11.1, "upper_mark_eV": -4.0}, "Ge 4p": {"electrons_per_atom": 2.6, "centre_eV": -3.2, "lower_mark_eV": -7.5, "upper_mark_eV": -1.0}}, "states_at_the_fermi_level_per_eV_per_atom": 0.5, "mean_states_per_eV_per_atom_in_ranges_from_the_fermi_level": {"−1.5 to 0 eV": 0.81, "−0.3 to 0 eV": 0.76, "0 to 0.3 eV": 0.65, "0 to 1.5 eV": 1.5}, "shares_at_the_fermi_level_percent": {"Fe 3d": 35, "Ce 4f": 26, "Ge 4p": 21, "Ce 5d": 9, "Ge 4s": 4, "the rest": 4}, "states_at_the_fermi_level_per_eV_per_atom_of_its_element": {"Ce 5d": 0.23, "Ce 4f": 0.64, "Fe 3d": 0.88, "Ge 4s": 0.035, "Ge 4p": 0.17}}, "ground_state": {"method": "r²SCAN", "program": "our DFT code", "energy_above_hull_meV_per_atom": 18, "magnetic_order": "ferrimagnetic"}, "notes_on_the_results": {"notes": ["Within 1.5 eV of the Fermi level the density of states, per eV and atom and averaged over about 0.1 eV, is highest (3.60) at the upper end of that range. Within 1.5 eV of the Fermi level it is lowest (0.45) at +0.45 eV."]}, "run_times": {"this_property": ["Our DFT code, r²SCAN single point with density of states (5 atoms, 9×9×9 k-mesh, 17×17×17 k-mesh for the density of states, spin-polarised): 57 s on 16 vCPUs (AMD EPYC)."]}}